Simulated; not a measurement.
{"formula": "LuBi3O6", "space_group": "R-3", "property": "point defect", "of": {"defect": "interstitial Bi"}, "method": {"name": "r²SCAN supercell at one k-point, searched from several starting structures in PBEsol, corrected for its size, and set against HSE06's band edges", "program": "VASP 6.6.1, with our DFT code for the band edges and the permittivity, and pydefect 0.10.1 for the correction", "known_error": "This sort of defect wasn't checked systematically, but donors' levels deeper than 0.1 eV were 0.4 eV from measured ones on average, and anion vacancies' 0.6 eV; formation energies were 0.5 eV off for Schottky and Frenkel pairs, nearly all in halides, and a like calculation of neutral oxygen vacancies was 0.8 eV off."}, "notes": ["Charges from +5 to −3 were calculated, in a supercell of 60 atoms whose images lie 10.3 Å apart. There, at one mean-value k-point, away from Γ, VASP relaxed 30 defect structures with PBEsol, and then, with r²SCAN, the best at each charge that the defect held. A relaxation stops, often at its first step in the second functional, once it is predicted to gain under 4 meV more in the first or 8 meV in the second, and that gain is counted. One that runs out of steps may have up to 50 meV left. The size correction (after Kumagai and Oba) uses a static permittivity of 19 to 41 by axis.", "The band edges are HSE06's, by our DFT code, 3.5 eV apart. Aligned by the mean electrostatic potential, HSE06's valence-band top lies 0.50 eV below r²SCAN's, and its conduction-band bottom 0.21 eV above r²SCAN's, whose gap is 2.75 eV with the supercell's settings. These values leave out spin–orbit coupling, which narrows the ground state's gap by 0.25 eV. Unless it is said below, a deep level stays put while those edges move, so its depth changes by that edge's shift.", "Each charge's spin was chosen at a k-point that splits degenerate levels, and in PBEsol unless another came close there, so a higher one may be the true one. Only its likeliest places were calculated, so a lower one may have been missed. Only the nearest neighbours are listed, so longer bonds may be left out.", "The remaining notes are on the crystal's structure and ground state.", "With spin–orbit coupling a gap in r²SCAN is usually too narrow, so it needn't be nearer the real one than the gap without."], "caution": "Some of these results are doubtful; see the notes after them.", "structure": {"cell": {"a": 10.336, "c": 10.951}, "sites": [["Lu", "3a", 0, 0, 0], ["Lu", "3b", 0, 0, 0.5], ["Bi", "18f", 0.0494, 0.257, 0.2058], ["O", "18f", 0.021, 0.1737, 0.869], ["O", "18f", 0.0526, 0.202, 0.3921]], "relaxed_in": "r²SCAN", "starting_structure": "a calculated one from the Materials Project"}, "values": {"stable_charges": null, "transition_levels": null, "formation_energy_with_fermi_level_at_valence_band_top_eV": null, "formation_energy_with_fermi_level_in_mid_gap_eV": null}, "ground_state": {"method": "r²SCAN", "program": "our DFT code", "energy_above_hull_meV_per_atom": 67, "magnetic_order": "none"}, "notes_on_the_results": {"notes": ["The defect's levels aren't settled, since at a charge of +4 and +3 the whole cell rearranged. Started from the same rearrangement, the perfect supercell gains nothing that matters in PBEsol, so the rearrangement is the defect's own, and reaches too far for this cell.", "The study goes on without counting those runs of the defect, so none of the numbers below is settled. That leaves no calculated state at a charge of +4 and +3, though one there may be stable. It may lie far lower, so any formation energy below may be far too high, and any charge beyond those that were calculated is a guess. As the Fermi level rises through the gap, the defect's charge goes from +5 to +1, then −1, then −3. (+5/+1) isn't settled: at a charge of +4, a state that holds its electron may be missing. The charge of +1 may not be stable at all, since the state at a charge of +3 may lie lower. (+1/−1) lies 2.40 eV above the valence-band top and 1.06 eV below the conduction-band bottom. It takes more than one electron at once (negative U), and there the charge 0 lies 0.49 eV higher. (−1/−3) lies 2.40 eV above the valence-band top and 1.05 eV below the conduction-band bottom. It takes more than one electron at once (negative U), and there the charge −2 lies 0.27 eV higher.", "At a charge of +1, it has 3 O at 2.22 to 2.32 Å, and one Bi atom has moved 1.5 Å away from it. At a charge of +5, it has 4 O at 2.15 to 2.58 Å. At a charge of −1, it has 2 O at 2.27 to 2.39 Å, and 2 Bi atoms have moved 0.9 Å away from it. At a charge of −3, it has 2 O at 2.38 to 2.49 Å and 1 Bi at 2.83 Å, and one O atom has moved 1.4 Å off its site.", "Formation energy, not settled: 2.27 eV with the Fermi level in mid-gap (−4.88 eV at the valence-band top and −0.22 eV at the conduction-band bottom), under the conditions of growth that favour the defect most, with a chemical potential, counted from the element at 0 K, of 0.00 eV for Bi, in equilibrium with elemental Bi. Under the conditions that favour it least, it costs 1.56 eV more. Where the energy is below zero, the defect would form until it had moved the Fermi level. These energies put the crystal 67 meV per atom above its competing phases of other formulas, so it is taken as level with them, which narrows the chemical potentials' range or fixes them.", "At a charge of −1 the defect can capture a hole from the valence-band top, which frees 1.90 eV. Its luminescence isn't settled, since its levels aren't, so these numbers are only for information. The atoms then move, by 15.3 amu^½ Å in mass-weighted distance, and give 0.85 eV to phonons, so the emission peaks at 1.05 eV. Of that relaxation, 0.25 eV is the correction for the cell's size, mostly for the ions' polarisation beyond it. The motion and its forces are only those within the cell. By the forces that set off that motion, the phonons' mean energy is 23 meV, and so the Huang–Rhys factor is 37. That makes the band 0.33 eV wide at half its height in the cold, and 0.51 eV at 300 K. The two states' parabolas cross 0.32 eV up, which is the classical barrier to capture without light. Any error in HSE06's gap passes into these energies. This capture is at the level (0/−1), 1.90 eV above the valence-band top and 1.55 eV below the conduction-band bottom. That isn't among the levels above, since the state at a charge of 0 misses being stable by 0.49 eV where it comes nearest. In that state, with one unpaired electron and 40% of the atoms' spin on one Bi, it has 3 O at 2.26 to 2.64 Å, and one Bi atom has moved 1.3 Å away from it.", "At a charge of +5 and −1 at least one starting structure didn't settle, or rearranged the whole cell, and is left out. At a charge of +5 the correction for the cell's size is 1.2 eV. It takes the charge as a point, and hasn't been tested here at so high a charge, so what rests on that state is less sure than usual. Not every starting structure settled in the search for a distortion that traps an electron at a charge of +5, so a lower state at a charge of +4 may have been missed.", "These further numbers aren't settled. States at a charge of +4 and +3 aren't counted, since the whole cell rearranged. If they are counted, then by r²SCAN's own states, at +5, +4, +3, +2, +1, 0, −1, −2 and −3, the metastable (+4/+3) lies 0.14 eV above the valence-band top, (+5/+3) lies 0.83 eV above the valence-band top, the metastable (+5/+4) lies 1.53 eV above the valence-band top, (+3/+1) lies 1.57 eV below the conduction-band bottom and the uncounted state at a charge of +4 misses being stable by 0.69 eV. A carrier in a wide orbital is counted from its band edge there, and moves with it from r²SCAN to HSE06. The energy of so spread a hole depends on the cell. At its one k-point, the perfect crystal's highest filled level lies 0.10 eV below the valence-band top. The formation energy in mid-gap is then 1.97 eV, under the conditions of growth that favour the defect most. At a charge of +4 the search for a trapped electron found one that is bound by 2.20 eV, but its level reached the gap's other edge, where this method can't follow it. The distortion that traps the electron costs 1.13 eV, so that its light would peak at 0.12 eV.", "The remaining notes are on the crystal's structure and ground state.", "Without spin–orbit coupling, a wide gap in r²SCAN of an oxide of Bi is typically within about 10% of the measured edge of absorption."]}, "run_times": {"this_property": ["Our DFT code, r²SCAN single point (20 atoms, 54 k-points): 15 s on 4 vCPUs (AMD EPYC).", "Our DFT code, HSE06 single point with band energies (20 atoms, 54 k-points, bands at 1 k-point): 2.3 min on 16 vCPUs (AMD EPYC).", "Our DFT code, r²SCAN single point with band energies (20 atoms, 54 k-points, bands at 4 k-points): 6 s on 4 vCPUs (AMD EPYC 9R45).", "Our DFT code, r²SCAN DFPT Γ-point phonons, permittivity and Born charges with their ground state (20 atoms, 54 k-points, further k-points of its own for the field's response): 3.7 min on 4 vCPUs (Intel Xeon 6975P-C).", "pydefect, finite-size charge corrections, 46 runs: 2 to 3 s each on 4 vCPUs (AMD EPYC), summing to 1.7 min.", "Its runs, timed or not, include those on the perfect crystal, and any on an element, but not those behind its hull of competing phases."]}}